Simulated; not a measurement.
{"formula": "TlSbP2Se6", "space_group": "P2_1", "property": "piezoelectric response", "method": {"name": "r²SCAN+rVV10, from the Berry phases and stresses of strained cells, the Born charges and the vibrations at Γ, at 0 K, with the response to a field in r²SCAN", "program": "dft", "known_error": "In our tests of r²SCAN on three crystals like wurtzite, d₃₃ was 2 to 20% from the measured one, and a soft crystal's coefficients, or those whose electrons' and atoms' parts largely cancel, can be much further off."}, "notes": ["The coefficients are the independent ones of one domain, in Voigt's notation, with x along a and y in the plane of a and b. e is for a held strain, and d for a free crystal. Both change sign in the inverted crystal.", "The values leave out spin–orbit coupling.", "The remaining notes are on the crystal's structure and ground state.", "The gap in r²SCAN+rVV10 is typically 20 to 30% too narrow, by our tests."], "values": {"largest_longitudinal_e_C_per_m2": 0.4, "largest_longitudinal_d_pC_per_N": 23.1, "largest_shear_d_pC_per_N": 25.5, "size_of_hydrostatic_d_pC_per_N": 15.2, "largest_longitudinal_g_mV_m_per_N": 172, "largest_thickness_coupling_k2_percent": 5.1, "largest_shear_thickness_coupling_k2_percent": 3.3, "largest_clamped_film_e31f_C_per_m2": 0.31, "largest_harvesting_figure_GPa": 0.49, "e_C_per_m2": {"e14": 0.12, "e16": -0.18, "e21": -0.24, "e22": -0.4, "e23": -0.17, "e25": 0.06, "e34": 0.04, "e36": -0.05}, "d_pC_per_N": {"d14": 9.7, "d16": -18.9, "d21": -0.2, "d22": -23.1, "d23": 8.0, "d25": 3.0, "d34": 3.3, "d36": -5.6}, "elastic_constants_GPa": {"C11": 37.6, "C12": 15.9, "C13": 15.3, "C22": 24.0, "C23": 19.0, "C33": 33.0, "C44": 18.2, "C55": 13.6, "C66": 10.8, "C15": 2.8, "C25": -0.3, "C35": 1.1, "C46": 2.9}}, "structure": {"cell": {"a": 6.867, "b": 7.917, "c": 9.946, "beta": 90.57}, "sites": [["Tl", "2a", 0.1873, 0, 0.0028], ["Sb", "2a", 0.3176, 0.7172, 0.4847], ["P", "2a", 0.1943, 0.2945, 0.3213], ["P", "2a", 0.3017, 0.5068, 0.1902], ["Se", "2a", 0.0768, 0.7011, 0.7634], ["Se", "2a", 0.086, 0.7041, 0.2254], ["Se", "2a", 0.1533, 0.4147, 0.5238], ["Se", "2a", 0.3394, 0.4115, 0.9924], ["Se", "2a", 0.4214, 0.0967, 0.3208], ["Se", "2a", 0.4315, 0.0873, 0.6967]], "relaxed_in": "r²SCAN+rVV10", "starting_structure": "a calculated one from the Materials Project"}, "ground_state": {"method": "r²SCAN+rVV10", "program": "dft", "energy_above_hull_meV_per_atom": 0, "magnetic_order": "none"}, "notes_on_the_results": {"notes": ["The longitudinal e is largest in size along b, at −0.40 C/m². Of that, −0.06 comes from the electrons with the atoms held, and −0.34 from the atoms' shifts.", "A plate's most nearly longitudinal thickness vibration has a coupling k² of up to 5.1%, with the plate's normal along b. Along it, the static permittivity with the cell held is 14.2, and the stiffness against stretching is 24 GPa. A shear thickness vibration's k² is up to 3.3%, with the normal along (x, y, z) = (0.19, 0.90, 0.39). Its motion is along (x, y, z) = (0.05, −0.67, 0.74), with an e of 0.20 C/m² in size and a stiffness at zero field of 8.2 GPa. The static permittivity along that normal is 16.6.", "In a film that its substrate holds in the plane, the transverse coefficient e₃₁,f, which is the charge on its faces for a stretch in the plane, is up to 0.31 C/m² in size, with the film's normal along (x, y, z) = (0.32, 0.59, 0.74). With that normal, e₃₁,f is −0.31 C/m² for a stretch along (x, y, z) = (0.19, 0.73, −0.66), against −0.07 for one across that. Of the −0.31, −0.12 comes from the electrons with the atoms held, and −0.19 from the atoms' shifts, to which the vibration at 39 cm⁻¹ (70% Tl and 25% Se, by kinetic energy) gives −0.13. The harvesting figure e₃₁,f²/ε is up to 0.49 GPa, with the normal along (x, y, z) = (0.26, 0.62, 0.74), where the film's relative permittivity is 22.0.", "In size, the largest longitudinal d is 23.1 pC/N, along b. The largest voltage coefficient g of a plate with electrodes on its faces, which is d over the free crystal's permittivity, both along its normal, is 172 mV m/N, along b. The largest shear coefficient of any cut is 25.5 pC/N in size, with the field along (x, y, z) = (0.24, 0.81, 0.53), and the shear in a plane that contains the field. The hydrostatic coefficient, which is the polarisation that an equal pressure on all sides gives, is 15.2 pC/N in size. The least principal strain coefficient for a field along the polar axis is too unsure to count as a result, since a small error in the forces would change it by more than a quarter. The smaller entries of d are as uncertain, though the largest is firm.", "Those oversensitive figures came out as follows: the least principal strain coefficient −8.3 pC/N."]}, "run_times": {"this_property": ["r²SCAN+rVV10 finite-difference Γ-point phonons with their ground state (20 atoms, 36 k-points): 5.2 min on 16 vCPUs (AMD EPYC).", "r²SCAN DFPT permittivity and Born charges with their ground state (20 atoms, 36 k-points, further k-points of its own for the field's response): 72 s on 16 vCPUs (AMD EPYC).", "r²SCAN+rVV10 single point with Berry-phase polarisation, 9 runs (20 atoms, 100 k-points): 17 to 56 s each on 16 vCPUs, summing to 4.4 min.", "Together these used 2.9 vCPU-hours."]}}